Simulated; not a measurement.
{"material": "amorphous SiO₂/largely crystalline HfO₂ with an oxide layer of 75% W and 25% Ge", "family": "dipole layers between amorphous silica and largely crystalline hafnia", "design": {"dopant": "W", "codopant": "Ge", "share": 25}, "added_cations_1e14_per_cm2": {"Ge": 1.81, "W": 5.44}, "method": "Learned potentials made this structure. NEP89 quenched the two films, and PET-MAD relaxed them, and then, with every mass set to 25 u, melted the middle of the stack at 5000 K, held it at 3200 K for 4.5 ps, cooled it to 1400 K in 9 ps and then to 100 K, and relaxed it. r²SCAN at 500 eV (PAW, Γ point, dipole correction) then relaxed it for up to 12 steps, towards 0.12 eV/Å. Atoms tagged 0 stayed where the potentials put them, and those tagged 2 moved as one body. The undoped stacks' and crystalline oxides' values were calculated beforehand in the DFT code, with the same PAW files. A threshold shift is the vacuum step of a blank, which is the same stack with a layer of HfO₂, less this stack's.", "check_against_measurements": "This method missed its check: for six elements, differences between mean shifts were 0.32 V off, where 0.25 was allowed and predicting no change gives 0.44. That supports a large change's direction, and not its size. The other quantities are unchecked. No measured shift was compared for Ge. No measured shift was compared for W.", "limits": "There is no silicon channel, gate metal or fixed charge, and the layer was put at the interface by hand. The potentials have no explicit long-range electrostatics. PET-MAD's energies favour large dipoles more than r²SCAN's do, so it probably exaggerates differences between layers. The slab's free faces can set its gap. The melt's height is fixed by an assumed volume for each oxide, which the added thickness mostly repeats.", "note": "This is one small glass. Its step scatters from glass to glass by 0.6 to 1.2 V, depending on the layer, so only the mean of many is a prediction. A state's shares are as the DFT code divides it among the atoms, and another division would give other shares.", "zero_of_the_shifts": "The blank only adds HfO₂ to HfO₂, which should shift nothing, yet its vacuum step lies 0.26 ± 0.05 V from that of the stack with no layer, for an unknown cause. So the zero of these shifts is unsure by about that much, and those from the blank were mostly more negative than the measured ones.", "threshold_shift_of_all_cells_V": {"mean": -0.291, "standard_error": 0.09, "cells": 120, "mean_from_the_stack_with_no_layer": -0.028}, "r2SCAN": {"vacuum_step_hafnia_less_silica_eV": -1.335, "slab_gap_eV": 3.333, "highest_filled_state_shares": {"O": 0.95, "Si": 0.0, "Hf": 0.05, "Ge": 0.0, "W": 0.01}, "lowest_empty_state_shares": {"O": 0.39, "Si": 0.0, "Hf": 0.05, "Ge": 0.0, "W": 0.55}, "threshold_shift_V": 0.561, "largest_force_left_eV_per_angstrom": 0.083, "dopants": {"Ge": {"effective_coordination_number": 3.93, "oxygen_bond_angstrom": 1.749, "share_of_its_oxygens_on_Si": 0.38, "share_of_its_oxygens_on_Hf": 0.12}, "W": {"effective_coordination_number": 4.48, "oxygen_bond_angstrom": 1.828, "share_of_its_oxygens_on_Si": 0.04, "share_of_its_oxygens_on_Hf": 0.62}}, "Si_O_Si_bridges": 46, "oxygens_on_one_Si": 4, "O_O_bonds": 0}, "structure_from_the_learned_potentials": {"cell_angstrom": [10.5, 10.5, 30.0], "elements": "O O O O O O Si O O O O Si O Si O O O O O O Si Si O O O Si O O Si Si O O Si O O O Si Si O O O Si O Si O Si O O O O O Si Si Si O O Si Si O Si O Si O Si O O O Si O O O Si O O O Hf O O O Hf Hf Hf O O O Hf Hf O O O O O O O O O O O Hf O O Hf O Hf O Hf O O Hf Hf O O Hf O O Hf Hf Hf O O O O O Hf Hf Hf O O O O O O Hf O O O Hf Hf O O Hf Hf O O Ge Ge W W O O O O O O O O O O O O W O W O W O O O O O O W O O", "tags": "100011010110110101000100011010111101001101001011100110001101101100100010121122221211212212122221111112212112212121122112222121111212211211122212111111111111111111111111111111", "positions_angstrom": [[0.04, 5.618, 12.395], [0.661, 9.747, 8.023], [6.392, 0.08, 5.759], [7.056, 6.276, 7.648], [8.981, 1.12, 11.527], [6.534, 4.416, 9.44], [3.548, 4.322, 8.27], [0.569, 0.472, 12.744], [1.014, 5.761, 5.401], [2.17, 9.024, 10.424], [6.072, 7.62, 13.025], [2.032, 4.522, 5.699], [3.644, 6.984, 11.411], [6.318, 9.329, 9.777], [0.21, 8.219, 5.905], [8.485, 2.085, 9.279], [8.786, 9.761, 6.748], [3.537, 5.421, 9.425], [6.623, 9.384, 8.173], [3.448, 2.837, 8.918], [7.683, 5.137, 8.579], [3.589, 8.594, 11.133], [4.848, 4.446, 7.301], [6.923, 8.059, 5.823], [3.56, 4.6, 5.048], [10.277, 6.158, 9.379], [4.835, 4.462, 11.49], [0.083, 6.417, 7.812], [1.616, 10.139, 9.342], [8.781, 2.547, 7.773], [7.029, 8.071, 10.536], [2.378, 4.671, 11.771], [10.379, 9.793, 13.627], [3.85, 9.244, 12.635], [0.452, 0.403, 5.645], [0.382, 2.949, 11.735], [10.4, 6.648, 6.202], [6.131, 1.59, 6.326], [0.573, 4.844, 9.908], [8.632, 7.439, 12.444], [1.228, 3.154, 5.25], [0.811, 4.487, 11.488], [7.602, 1.926, 6.885], [0.953, 1.858, 6.212], [0.026, 7.354, 10.47], [5.069, 4.354, 5.694], [8.709, 5.849, 9.582], [4.756, 9.081, 10.12], [6.944, 2.798, 11.37], [2.431, 1.623, 6.821], [10.278, 2.245, 7.266], [0.079, 1.368, 11.501], [7.734, 1.571, 10.624], [3.51, 1.493, 8.013], [5.62, 2.829, 5.374], [5.017, 1.381, 7.479], [7.152, 7.177, 11.908], [6.373, 4.29, 11.053], [8.871, 6.285, 5.715], [3.602, 5.406, 11.044], [0.788, 0.789, 10.15], [7.275, 6.494, 6.057], [7.085, 5.567, 11.721], [10.169, 7.189, 12.076], [2.263, 4.556, 7.311], [8.531, 4.134, 7.641], [6.774, 0.289, 10.369], [10.399, 9.663, 6.578], [6.222, 5.468, 5.302], [3.064, 0.186, 8.822], [0.36, 8.366, 12.964], [7.186, 9.444, 6.638], [7.703, 9.156, 20.951], [4.11, 10.127, 24.94], [5.628, 4.139, 19.421], [9.417, 7.984, 20.748], [9.346, 2.48, 22.939], [7.606, 7.687, 24.895], [7.612, 10.129, 24.943], [5.857, 3.728, 24.523], [4.02, 5.529, 19.205], [7.609, 1.069, 23.418], [5.785, 6.657, 19.317], [7.534, 1.334, 21.272], [4.108, 2.434, 24.89], [0.432, 0.26, 19.436], [4.112, 6.314, 23.417], [9.359, 10.45, 23.129], [4.035, 9.119, 20.902], [4.107, 4.877, 24.948], [9.253, 9.341, 18.931], [2.352, 2.474, 22.937], [0.612, 4.874, 24.952], [9.354, 7.728, 22.937], [5.861, 10.451, 23.125], [7.359, 3.79, 21.077], [4.279, 1.28, 21.279], [10.084, 6.946, 19.154], [2.338, 2.653, 20.891], [8.417, 8.787, 16.112], [9.26, 4.414, 19.563], [5.862, 8.979, 24.515], [5.855, 2.477, 22.934], [0.695, 5.254, 19.709], [7.607, 4.879, 24.952], [9.281, 2.805, 20.867], [4.246, 1.151, 17.59], [0.602, 2.432, 24.893], [9.356, 3.729, 24.527], [5.9, 8.012, 20.75], [5.861, 5.198, 23.133], [5.918, 9.486, 19.24], [7.609, 6.317, 23.422], [4.096, 6.549, 21.22], [7.989, 6.479, 17.787], [2.363, 8.976, 24.515], [0.613, 6.311, 23.42], [7.605, 0.119, 19.471], [0.754, 4.767, 17.628], [2.368, 7.723, 22.93], [7.602, 2.436, 24.895], [4.116, 7.685, 24.888], [9.361, 5.202, 23.14], [2.407, 7.903, 20.878], [4.109, 1.065, 23.415], [9.469, 7.602, 17.342], [0.863, 0.36, 17.519], [3.116, 9.793, 15.855], [0.495, 1.34, 21.272], [0.618, 7.682, 24.887], [0.598, 6.593, 21.368], [2.361, 5.196, 23.13], [9.36, 8.98, 24.52], [0.763, 9.133, 20.637], [7.344, 0.315, 17.144], [0.61, 10.123, 24.946], [7.402, 5.284, 19.273], [4.239, 0.145, 19.505], [0.597, 3.79, 21.139], [2.357, 10.448, 23.126], [0.608, 1.064, 23.42], [2.358, 3.728, 24.523], [2.265, 6.643, 19.379], [5.862, 7.726, 22.93], [4.88, 8.548, 13.894], [1.702, 0.294, 16.033], [5.773, 2.804, 20.864], [7.48, 3.275, 15.773], [5.505, 2.678, 15.578], [3.92, 6.59, 17.439], [3.766, 3.94, 17.381], [3.256, 9.085, 18.358], [7.746, 1.579, 14.931], [4.09, 7.666, 15.153], [9.438, 3.377, 15.758], [5.893, 1.576, 19.45], [2.359, 1.104, 19.566], [9.906, 6.349, 15.72], [5.964, 9.752, 14.763], [4.242, 3.664, 21.34], [3.101, 8.091, 16.83], [1.379, 7.755, 16.814], [0.165, 4.743, 15.956], [2.404, 1.915, 15.631], [3.974, 2.475, 16.488], [7.752, 6.593, 21.022], [8.778, 9.971, 13.914], [7.241, 4.588, 14.726], [0.509, 9.996, 15.086], [9.273, 1.467, 19.33], [7.326, 3.808, 17.458], [7.584, 10.252, 15.441], [2.499, 4.151, 19.584], [1.495, 4.547, 14.902]]}, "structure_after_r2SCAN": {"cell_angstrom": [10.5, 10.5, 30.0], "elements": "O O O O O O Si O O O O Si O Si O O O O O O Si Si O O O Si O O Si Si O O Si O O O Si Si O O O Si O Si O Si O O O O O Si Si Si O O Si Si O Si O Si O Si O O O Si O O O Si O O O Hf O O O Hf Hf Hf O O O Hf Hf O O O O O O O O O O O Hf O O Hf O Hf O Hf O O Hf Hf O O Hf O O Hf Hf Hf O O O O O Hf Hf Hf O O O O O O Hf O O O Hf Hf O O Hf Hf O O Ge Ge W W O O O O O O O O O O O O W O W O W O O O O O O W O O", "tags": "100011010110110101000100011010111101001101001011100110001101101100100010121122221211212212122221111112212112212121122112222121111212211211122212111111111111111111111111111111", "positions_angstrom": [[0.105, 5.486, 12.343], [0.661, 9.747, 8.023], [6.392, 0.08, 5.759], [7.056, 6.276, 7.648], [9.028, 1.095, 11.559], [6.549, 4.396, 9.437], [3.548, 4.322, 8.27], [0.713, 0.351, 12.655], [1.014, 5.761, 5.401], [2.22, 9.024, 10.427], [6.214, 7.62, 12.852], [2.032, 4.522, 5.699], [3.662, 6.971, 11.42], [6.375, 9.298, 9.773], [0.21, 8.219, 5.905], [8.519, 2.062, 9.282], [8.786, 9.761, 6.748], [3.592, 5.435, 9.409], [6.623, 9.384, 8.173], [3.448, 2.837, 8.918], [7.683, 5.137, 8.579], [3.638, 8.579, 11.133], [4.848, 4.446, 7.301], [6.923, 8.059, 5.823], [3.56, 4.6, 5.048], [10.313, 6.055, 9.347], [4.907, 4.493, 11.498], [0.083, 6.417, 7.812], [1.633, 10.112, 9.33], [8.781, 2.547, 7.773], [7.15, 8.023, 10.425], [2.434, 4.606, 11.668], [10.69, 9.593, 13.523], [3.95, 9.218, 12.637], [0.452, 0.403, 5.645], [0.471, 2.854, 11.74], [10.4, 6.648, 6.202], [6.131, 1.59, 6.326], [0.563, 4.698, 9.842], [8.793, 7.401, 12.324], [1.228, 3.154, 5.25], [0.874, 4.376, 11.418], [7.602, 1.926, 6.885], [0.953, 1.858, 6.212], [0.183, 7.227, 10.412], [5.069, 4.354, 5.694], [8.737, 5.826, 9.573], [4.82, 9.042, 10.13], [6.979, 2.761, 11.362], [2.431, 1.623, 6.821], [10.278, 2.245, 7.266], [0.13, 1.292, 11.488], [7.787, 1.537, 10.633], [3.51, 1.493, 8.013], [5.62, 2.829, 5.374], [5.017, 1.381, 7.479], [7.309, 7.133, 11.792], [6.434, 4.265, 11.054], [8.871, 6.285, 5.715], [3.661, 5.402, 11.028], [0.778, 0.756, 10.103], [7.275, 6.494, 6.057], [7.213, 5.519, 11.685], [10.319, 7.062, 12.006], [2.263, 4.556, 7.311], [8.531, 4.134, 7.641], [6.844, 0.242, 10.388], [10.399, 9.663, 6.578], [6.222, 5.468, 5.302], [3.064, 0.186, 8.822], [0.634, 8.175, 12.853], [7.186, 9.444, 6.638], [8.272, 8.588, 20.693], [4.679, 9.547, 24.693], [6.142, 3.611, 19.205], [9.98, 7.416, 20.51], [9.916, 1.9, 22.692], [8.176, 7.107, 24.648], [8.181, 9.55, 24.696], [6.427, 3.148, 24.276], [4.545, 5.036, 18.888], [8.178, 0.49, 23.171], [6.309, 6.132, 19.05], [8.098, 0.781, 21.037], [4.677, 1.854, 24.643], [0.998, -0.261, 19.224], [4.682, 5.734, 23.17], [9.928, 9.87, 22.882], [4.578, 8.572, 20.625], [4.676, 4.298, 24.701], [9.816, 8.827, 18.66], [2.922, 1.894, 22.69], [1.182, 4.294, 24.705], [9.924, 7.148, 22.69], [6.43, 9.871, 22.878], [7.902, 3.242, 20.862], [4.88, 0.721, 21.04], [10.616, 6.411, 18.9], [2.893, 2.139, 20.657], [8.703, 8.322, 15.938], [9.789, 3.865, 19.31], [6.431, 8.399, 24.268], [6.424, 1.898, 22.688], [1.23, 4.716, 19.425], [8.177, 4.299, 24.705], [9.826, 2.266, 20.628], [4.716, 0.824, 17.387], [1.172, 1.852, 24.646], [9.926, 3.149, 24.28], [6.443, 7.465, 20.5], [6.43, 4.618, 22.886], [6.468, 8.958, 19.013], [8.178, 5.738, 23.176], [4.641, 5.999, 20.967], [8.496, 6.01, 17.592], [2.932, 8.396, 24.268], [1.182, 5.732, 23.173], [8.158, -0.406, 19.254], [1.268, 4.272, 17.329], [2.938, 7.143, 22.684], [8.171, 1.856, 24.648], [4.686, 7.105, 24.641], [9.93, 4.622, 22.893], [2.959, 7.352, 20.647], [4.678, 0.485, 23.168], [9.914, 7.189, 17.137], [1.409, 0.108, 17.336], [3.546, 9.421, 15.622], [1.044, 0.793, 21.037], [1.187, 7.102, 24.64], [1.154, 6.023, 21.113], [2.93, 4.616, 22.883], [9.929, 8.401, 24.273], [1.312, 8.575, 20.392], [7.828, -0.085, 17.048], [1.18, 9.543, 24.699], [7.932, 4.75, 19.03], [4.801, -0.363, 19.251], [1.145, 3.243, 20.866], [2.926, 9.868, 22.879], [1.177, 0.484, 23.173], [2.928, 3.148, 24.276], [2.801, 6.132, 19.116], [6.431, 7.147, 22.684], [5.035, 8.453, 13.81], [2.186, -0.019, 15.83], [6.316, 2.269, 20.633], [7.947, 2.93, 15.486], [5.957, 2.31, 15.316], [4.391, 6.212, 17.175], [4.284, 3.614, 17.129], [3.735, 8.692, 18.103], [8.158, 1.182, 14.82], [4.358, 7.286, 14.897], [9.884, 3.068, 15.378], [6.461, 1.06, 19.207], [2.925, 0.558, 19.401], [10.396, 5.983, 15.487], [6.22, 9.496, 14.756], [4.786, 3.098, 21.149], [3.505, 7.671, 16.608], [1.773, 7.38, 16.654], [0.654, 4.376, 15.664], [2.9, 1.579, 15.378], [4.457, 2.125, 16.255], [8.29, 6.031, 20.783], [9.097, 9.647, 13.837], [7.602, 4.215, 14.428], [0.904, 9.757, 14.942], [9.828, 0.926, 19.114], [7.808, 3.42, 17.183], [7.926, 9.85, 15.346], [3.061, 3.636, 19.346], [1.964, 4.219, 14.578]]}, "run_times": ["melt and quench of 2 cells with the learned potential PET-MAD, 64 runs (174 atoms): 2,269 to 6,109 s each on 4 vCPUs (AMD EPYC, Intel Xeon).", "r²SCAN relaxation, 127 runs (174 atoms): 127 to 1,361 s each on 16 vCPUs (AMD EPYC, Intel Xeon).", "HSE06 single point, 4 runs (174 atoms): 421 to 807 s each on 16 vCPUs (AMD EPYC, Intel Xeon)."]}